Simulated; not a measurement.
{"step": "CH2CN* → CHCN* + H*", "face": "Ni(111)", "about": "Part of a network of reactions for the thermal atomic layer deposition of Ni on itself. The slab was cut from the crystal at rev-vdW-DF2's lattice (a = 3.497 Å), and is 6.1 Å thick, with its lowest 50% of atoms held. It's a magnet in rev-vdW-DF2, with up to 0.7 μB on an atom, and the learned potentials that proposed its structures take no spin. In rev-vdW-DF2's tests of this slab with Cl, CO and an adatom, a finer k-mesh than the energies' moved an energy of adsorption by up to 0.01 eV (0.8%), a wider cell (where the site was the same) by 0.007 eV (0.4%), and more held layers by 0.01 eV (0.6%), where the percentages are of those energies' mean size. r²SCAN+rVV10 makes the clean slab a stronger magnet than rev-vdW-DF2 does (0.81 μB an atom against 0.65), and can stand apart on it: counted from CH₄ and H₂, it puts a C atom 0.48 eV higher, against at most 0.13 on the pure metals without spin.", "method": "Plane-wave PAW DFT in our DFT code. rev-vdW-DF2 made the structures and vibrations, from starts that learned potentials proposed, and r²SCAN+rVV10, optB88-vdW and RPBE are single points on those structures. optB88-vdW is close kin to rev-vdW-DF2, so their agreement shows little, and RPBE has no dispersion, so it binds large fragments too weakly. A star marks what is adsorbed. Each fragment is alone in its cell on a clean face, where a film that grows is crowded and rough. Energies are electronic, with no zero-point energy unless they say so. The slab is Ni64, with its lowest 32 atoms held, in a cell of 0.85 nm² by 22.5 Å, with a dipole correction. Its k-mesh is 2×2 shifted for structures and 3×3 shifted for energies, which are extrapolated from a Gaussian smearing of 0.2 eV. Each energy had a search for lower electronic states. rev-vdW-DF2's also tested for a magnet, and the other methods have spin only where it found one. Wavenumbers are with the slab held still, so by the reduced mass the stretch of a bond to one of its atoms is too low, by up to about half where that atom is much the lighter. Reactants and products are each at their lowest found, and apart, from runs that aren't among those timed here. Atoms count as bonded within 1.22 times the sum of their covalent radii plus 0.1 Å, and hollows of different stacking aren't told apart.", "search": "The learned potential PET-MAD began 18 scans and 40 guesses with the bonds half made, and refined the lowest, which it also tried at 24 other places. Another learned potential climbed from 32 copies of the lowest tops. DFT tried 3 of the lowest paths, and a lower one may exist. Moves between sites and conformers are taken to be faster than the step. One calculator jumped between all these structures, which is the likely cause of any warning on its trajectory's energy.", "known_errors": ["Against 15 barriers of small molecules on Ru, Rh, Ir and NiAl, derived from measurements (three are those of functionals that match molecular beams, one of them RPBE), the mean absolute error was 0.41 eV (46% of the mean size) in rev-vdW-DF2, 0.50 (55%) in r²SCAN+rVV10, 0.35 (39%) in optB88-vdW and 0.16 (18%) in RPBE. On average rev-vdW-DF2 put the 7 from the gas 0.56 eV (77%) too low, the 5 splittings on the surface 0.29 eV (31%) too low and the 3 recombinations 0.28 eV (22%) too high. In rev-vdW-DF2, 29 differences between them of over 0.2 eV (0.87 on average) were 58% off, and 86% had the right sign. So rev-vdW-DF2 missed our pass mark (0.2 eV and 25%, with differences under 50% off and 85% right in sign). RPBE met it. Trends between faces are barely tested. No measured case had a halogen, a precursor or a large ligand, or was on Mo or a silicide.", "A random 162 steps were searched again on PET-MAD alone, about three times as hard and from another seed. In rev-vdW-DF2 its top was over 0.1 eV lower (about 14% of a typical barrier) in 24, and that much higher in 11. Only 10 of the lower ones were converged saddles that lead to the products, and those were at most 0.5 eV lower.", "As a test of the program alone, VASP made r²SCAN+rVV10 single points on the same structures for 1099 steps of smaller fragments without spin. Its barriers differed from our DFT code's by a mean 0.004 eV (0.6% of their mean size), and by at most 0.03."], "outcome": "The top is a saddle that was converged on DFT's forces, with a negative curvature along its mode. DFT relaxations from its two sides gave the structures before and after it. Those could stop at 0.05 eV/Å, so either may be a shelf and no true minimum.", "top_above_the_reactants_eV": {"rev-vdW-DF2": 0.88, "r²SCAN+rVV10": 0.91, "optB88-vdW": 0.93, "RPBE": 0.96, "range": "0.08 eV, 9% of their mean size (0.05 eV without RPBE)"}, "reaction_energy_eV": {"rev-vdW-DF2": 0.12, "r²SCAN+rVV10": 0.16, "optB88-vdW": 0.18, "RPBE": 0.24, "range": "0.12 eV, 69% of their mean size (0.06 eV without RPBE)", "signs": "agree"}, "rates": {"about": "By transition-state theory, at kT/h over the highest in free energy of the top and the two sides, with no tunnelling, diffusion or count of equivalent paths. Where two fragments meet, a constant is per site, and is to be multiplied by both coverages. The adsorbate's atoms vibrate harmonically on a rigid slab, with imaginary modes and those under 50 cm⁻¹ raised to that, which understates the entropy of what is loosely bound.", "°C": [200, 300, 400], "forward": {"rev-vdW-DF2_zero_point_change_to_the_top_eV": -0.14, "rev-vdW-DF2_prefactor_over_the_top_at_300_°C_per_s": "4.0e+12", "log10_rate_constant_per_s": {"rev-vdW-DF2": [4.7, 6.1, 7.1], "r²SCAN+rVV10": [4.3, 5.8, 6.9], "optB88-vdW": [4.1, 5.6, 6.7], "RPBE": [3.8, 5.4, 6.5], "range": [0.9, 0.7, 0.6], "range_without_RPBE": [0.6, 0.5, 0.4]}}, "backward": {"rev-vdW-DF2_zero_point_change_to_the_top_eV": -0.02, "rev-vdW-DF2_prefactor_over_the_top_at_300_°C_per_s": "1.3e+13", "log10_rate_constant_per_s": {"rev-vdW-DF2": [5.2, 6.6, 7.7], "r²SCAN+rVV10": [5.2, 6.6, 7.6], "optB88-vdW": [5.2, 6.6, 7.6], "RPBE": [5.5, 6.9, 7.9], "range": [0.3, 0.3, 0.3], "range_without_RPBE": [0.0, 0.0, 0.1]}}}, "in_rev-vdW-DF2": {"apart": {"CH2CN*": "C to 1 Ni; C to 3 Ni; N to 3 Ni", "CHCN*": "C to 3 Ni; C to 2 Ni; N to 2 Ni", "H*": "H to 3 Ni"}, "along_the_path": {"before": {"eV_against_the_top_on_the_structures_mesh": -0.82, "parting_C1–H3_Å": 1.09, "bonded": "C to 1 Ni; C to 3 Ni; N to 3 Ni"}, "top": {"eV_against_the_top_on_the_structures_mesh": 0.0, "parting_C1–H3_Å": 1.65, "bonded": "C to 2 Ni (×2); H to 1 Ni; N to 2 Ni"}, "after": {"eV_against_the_top_on_the_structures_mesh": -0.71, "parting_C1–H3_Å": 2.69, "bonded": "C to 3 Ni; H to 3 Ni; C to 2 Ni; N to 2 Ni"}}, "at_the_top": {"bonds_to_the_slab_Å": {"C1–Ni(s)": [1.92, 2.05], "H3–Ni(s)": [1.5], "C4–Ni(s)": [1.94, 2.04], "N5–Ni(s)": [1.93, 2.05]}, "own_bonds_Å": {"C1–H2": 1.09, "C1–C4": 1.4, "C4–N5": 1.26}, "bader_charge_e": -0.75, "bader_charges_e": {"C1": -0.2, "H2": 0.1, "H3": -0.02, "C4": 0.38, "N5": -1.02}, "work_function_eV": {"clean": 5.33, "with_it": 5.0}, "d_band_centre_of_the_bonded_atoms_when_clean_eV": -1.46, "moment_of_the_cell_μB": {"clean": 41.45, "with_it": 40.15}, "largest_move_of_a_slab_atom_Å": 0.15, "wavenumbers_cm-1": "870i 134 214 253 287 344 396 456 548 781 917 1055 1630 1851 3045", "structure_Å": "C1 0.00 0.00 1.56; H2 -0.54 0.37 2.44; H3 -0.66 -1.51 1.54; C4 1.40 -0.01 1.50; N5 2.66 -0.01 1.62; Ni(s) 0.80 1.07 0.00; Ni(s) -0.43 -1.17 0.11; Ni(s) 2.16 -1.22 0.04; Ni(s) 3.36 1.00 0.15"}}, "run_times": ["a search for a fragment's poses with the learned potential PET-MAD (69 atoms): 385 s on 16 vCPUs (Intel Xeon).", "a search for a step's saddles with the learned potential PET-MAD (69 atoms): 470 s on 16 vCPUs (Intel Xeon).", "rev-vdW-DF2 search for a saddle and its ends in our DFT code, with the learned potential PET-MAD choosing the steps (69 atoms): 2,054 s on 16 vCPUs (Intel Xeon).", "rev-vdW-DF2 relaxation of a slab in our DFT code (64 atoms): 78 s on 16 vCPUs (AMD EPYC).", "rev-vdW-DF2 single point on a slab in our DFT code, with a search for lower electronic states, 3 runs (64 to 69 atoms): 145 to 168 s each on 16 vCPUs (AMD EPYC, Intel Xeon).", "r²SCAN+rVV10 single point on a slab in our DFT code, with a search for lower electronic states, 2 runs (64 to 69 atoms): 550 to 1,284 s each on 16 vCPUs (Intel Xeon).", "optB88-vdW single point on a slab in our DFT code, with a search for lower electronic states, 2 runs (64 to 69 atoms): 147 to 158 s each on 16 vCPUs (AMD EPYC).", "RPBE single point on a slab in our DFT code, with a search for lower electronic states, 2 runs (64 to 69 atoms): 136 to 316 s each on 16 vCPUs (AMD EPYC, Intel Xeon).", "searches for saddles and their ends with a learned potential, and not DFT (69 atoms): 15 s on one shared H100.", "rev-vdW-DF2 force constants of an adsorbate by finite differences in our DFT code (69 atoms): 565 s on 16 vCPUs (AMD EPYC)."]}